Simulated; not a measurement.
{"formula": "Rb2NbOCl5", "space_group": "I4mm", "property": "electric field gradients and quadrupole couplings", "method": {"name": "r²SCAN+rVV10", "program": "dft", "known_error": "In our tests on 74 crystals, 83 quadrupole couplings of various elements lay typically 10% from the measured ones, and within 25% four times in five, though small ones can be far off."}, "notes": ["The gradients are for atoms at rest. Vzz is the tensor's principal value of largest size. A coupling is the size of eQVzz/h, for the isotope's tabulated quadrupole moment Q (Stone, IAEA, INDC(NDS)-0833, 2021). A site's number counts its element's sites in the structure's order.", "The remaining notes are on the crystal's structure and ground state.", "The gap of a halide in r²SCAN+rVV10 is typically 25 to 35% too narrow, by our tests."], "caution": "Some of these results are doubtful; see the notes after them.", "structure": {"cell": {"a": 6.874, "c": 10.078}, "sites": [["Rb", "4b", 0, 0.5, 0], ["Nb", "2a", 0, 0, 0.229], ["O", "2a", 0, 0, 0.058], ["Cl", "2a", 0, 0, 0.4899], ["Cl", "8c", 0.2473, 0.2473, 0.2525]], "relaxed_in": "r²SCAN+rVV10", "starting_structure": "a calculated one from the Alexandria database"}, "values": {"sites": {"Rb": {"Vzz_1e21_V_per_m2": -2.38, "asymmetry": 0.83, "isotope": "87Rb", "quadrupole_coupling_size_MHz": 7.7, "highest_NQR_line_MHz": 4.26}, "Nb": {"Vzz_1e21_V_per_m2": -13.8, "asymmetry": 0.0, "isotope": "93Nb", "quadrupole_coupling_size_MHz": 107, "highest_NQR_line_MHz": 17.9}, "O": {"Vzz_1e21_V_per_m2": -5.84, "asymmetry": 0.0, "isotope": "17O", "quadrupole_coupling_size_MHz": 3.61, "highest_NQR_line_MHz": 1.08}, "Cl1": {"Vzz_1e21_V_per_m2": 3.52, "asymmetry": 0.0, "Vzz_axis": "along c (towards a neighbouring Nb)", "isotope": "35Cl", "quadrupole_coupling_size_MHz": 6.95, "highest_NQR_line_MHz": 3.47}, "Cl2": {"Vzz_1e21_V_per_m2": 7.85, "asymmetry": 0.56, "Vzz_axis": "towards a neighbouring Nb", "isotope": "35Cl", "quadrupole_coupling_size_MHz": 15.5, "highest_NQR_line_MHz": 8.15}}}, "ground_state": {"method": "r²SCAN+rVV10", "program": "dft", "energy_above_hull_meV_per_atom": 0, "magnetic_order": "none"}, "notes_on_the_results": {"notes": ["By Löwdin's projections, Cl1's p orbital along the axis of Vzz holds 1.83 electrons, and the two across it 1.91 each on average; Cl2's p orbital along the axis of Vzz holds 1.72 electrons, and the two across it 1.88 each on average. These counts move charge from anions to cations, so they compare only between sites with like neighbours, and to about 0.03 electron. In our tests an imbalance of under 0.2 electron followed the gradient poorly.", "Where the asymmetry is near 1, Vzz's sign and axis say little."]}, "run_times": {"this_property": ["r²SCAN+rVV10 single point with electric field gradients (9 atoms, 200 k-points): 19 s on 4 vCPUs (AMD EPYC).", "r²SCAN+rVV10 single point (9 atoms, 200 k-points): 15 s on 4 vCPUs (AMD EPYC).", "Together these used 2.3 vCPU-minutes."]}}